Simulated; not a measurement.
{"formula": "Pt4Ag", "space_group": "R-3m", "property": "Bader charges", "method": {"name": "r²SCAN, with Bader's analysis of the density", "program": "our DFT code", "known_error": "In our tests on over 100 crystals, our DFT code's and VASP's mean charges of an element differed by 0.01 e in the median, and by about 0.3 e at most, in perchlorates, where our DFT code's match a calculation with all the electrons."}, "notes": ["Sites are numbered by element in the order of the structure's list, and are given only where an element's atoms differ by 0.05 e or more.", "A Bader charge is not an oxidation state: in a salt it's usually smaller, and in an alloy it also counts how the atoms share the space.", "Our own script averages the atoms' charges, and gives any maximum of the density on a bond between two like atoms of a non-metal or metalloid to those atoms.", "Electrons between the atoms, as in an electride, count as an atom's unless the density has a maximum there.", "The values leave out spin–orbit coupling."], "structure": {"cell": {"a": 2.771, "c": 35.138}, "sites": [["Pt", "6c", 0, 0, 0.1995], ["Pt", "6c", 0, 0, 0.4012], ["Ag", "3a", 0, 0, 0]], "relaxed_in": "r²SCAN", "starting_structure": "a calculated one from the Materials Project"}, "values": {"mean_charges_e": {"Pt": -0.05, "Ag": 0.21}, "charges_of_unlike_sites_e": {"Pt1": 0.01, "Pt2": -0.12}, "mean_basin_volumes_Å3": {"Pt": 15.8, "Ag": 14.6}}, "ground_state": {"method": "r²SCAN", "program": "our DFT code", "energy_above_hull_meV_per_atom": 24, "magnetic_order": "none"}, "run_times": {"this_property": ["Our DFT code, r²SCAN single point with Bader charges (5 atoms, 1,323 k-points): 16 s on 4 vCPUs (AMD EPYC)."]}}